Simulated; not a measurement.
{"material": "amorphous In₅₈Sn₄₂ oxide", "nominal_atomic_percent": {"In": 21.4, "O": 63.1, "Sn": 15.5}, "how_its_cells_were_made": "The learned potential PET-MAD-S 1.6 cooled 6 melts of about 102 atoms (starting temperature 3400 to 4100 K) at 78 to 230 K/ps, with its pressure corrected to DFT's, to 45% of their starting temperature, and then to 300 K in a few ps. VASP, in r²SCAN+rVV10 without spin, then relaxed each glass's atoms and volume at 0 K. Springs kept the hot anions from pairing. So fast a quench leaves more disorder than a real glass has, and the composition may really crystallise or unmix.", "cell": "Number 2 of 6. One cell's values scatter about the glass's.", "atoms_in_the_cell": {"In": 22, "O": 65, "Sn": 16}, "structure": {"method": "A learned potential's quench, last relaxed in r²SCAN+rVV10 by our DFT code.", "cubic_cell_side_angstrom": 11.016, "positions_angstrom": {"In": [[3.48, 0.92, 3.24], [10.03, 2.29, 4.23], [2.14, 8.12, 7.29], [9.99, 3.01, 1.0], [4.3, 3.6, 0.75], [10.79, 0.21, 7.55], [5.07, 6.48, 9.15], [5.68, 9.4, 2.86], [2.08, 9.09, 1.21], [10.46, 5.62, 8.32], [0.78, 10.28, 4.48], [4.84, 6.47, 1.69], [3.78, 9.93, 9.72], [4.45, 10.78, 6.28], [10.07, 7.09, 1.29], [6.72, 1.93, 5.9], [2.8, 7.59, 4.04], [7.53, 5.53, 6.74], [1.95, 2.17, 6.09], [1.93, 6.39, 10.51], [1.33, 0.98, 1.04], [6.95, 1.61, 2.66]], "O": [[3.11, 4.04, 5.01], [5.86, 10.19, 0.79], [2.64, 3.52, 7.61], [5.66, 4.4, 9.36], [0.33, 2.07, 10.64], [10.57, 3.39, 8.04], [0.12, 10.05, 0.57], [6.94, 9.98, 9.48], [1.49, 5.94, 3.95], [3.67, 9.52, 7.69], [7.02, 6.8, 10.1], [1.49, 1.28, 8.02], [3.48, 7.09, 6.0], [1.9, 10.59, 2.78], [3.27, 2.91, 10.04], [6.12, 4.77, 1.19], [3.84, 4.65, 2.6], [8.88, 1.17, 7.58], [7.07, 5.35, 4.55], [8.25, 1.18, 4.63], [1.07, 2.7, 4.27], [3.09, 6.41, 8.46], [4.85, 6.55, 3.96], [10.48, 1.22, 2.21], [6.99, 8.57, 4.55], [4.37, 9.16, 4.82], [1.97, 8.51, 10.05], [9.99, 9.78, 3.5], [7.65, 10.5, 2.78], [4.79, 0.71, 9.46], [9.62, 10.34, 9.18], [2.71, 2.39, 2.01], [9.94, 4.44, 4.61], [10.49, 7.12, 9.95], [3.78, 5.69, 0.07], [8.25, 0.88, 0.64], [6.59, 10.81, 6.42], [0.6, 9.28, 7.88], [0.87, 4.86, 9.73], [5.12, 4.94, 6.43], [4.86, 8.23, 10.28], [2.8, 0.5, 5.21], [8.81, 8.75, 0.67], [9.13, 9.67, 6.43], [0.02, 0.82, 5.59], [8.78, 5.47, 1.22], [4.77, 1.89, 6.83], [5.69, 2.02, 1.0], [3.68, 8.24, 2.27], [6.84, 2.0, 9.04], [8.39, 5.05, 8.72], [5.84, 2.78, 4.13], [8.6, 3.31, 10.54], [2.88, 10.81, 0.35], [1.13, 8.34, 5.16], [7.75, 3.47, 6.73], [6.31, 7.22, 7.3], [6.45, 7.73, 1.82], [9.67, 6.81, 3.43], [1.06, 6.0, 6.76], [9.47, 6.44, 6.57], [5.35, 0.33, 3.56], [1.1, 7.24, 1.33], [0.41, 4.28, 1.81], [8.55, 3.12, 2.69]], "Sn": [[8.31, 10.08, 4.67], [9.37, 10.52, 1.61], [6.79, 8.56, 0.01], [3.06, 5.24, 6.73], [8.62, 2.95, 8.49], [7.98, 10.4, 7.89], [7.42, 4.93, 10.68], [10.97, 9.02, 9.78], [4.81, 2.6, 8.7], [5.5, 7.66, 5.56], [1.33, 2.99, 9.17], [1.88, 4.11, 3.12], [5.06, 4.56, 4.41], [10.84, 6.3, 5.07], [8.55, 5.09, 3.25], [6.47, 0.73, 10.66]]}}, "density": {"method": "The volume that VASP's r²SCAN+rVV10 gave after the learned potential's quench.", "known_error": "It was 4% from the measured density (root mean square) in 45 oxide glasses and dense films.", "g_per_cm3": 6.79}, "thermal_conductivity": {"method": "Calculated by the harmonic theory of Allen and Feldman, in r²SCAN+rVV10 without spin, by our plane-wave PAW DFT code. That relaxed the cell's atoms again at its volume, to 0.003 eV/Å, and found its force constants by perturbation theory, at 500 eV and Γ. They were interpolated to 4×4×4 wavevectors, with the long-ranged forces of the Born charges. A mode's diffusivity sums its couplings to the others by the heat flux, and we gave that sum's delta function a Gaussian's standard deviation of 1 meV, which is four spacings of the lower half of the modes. The modes have Bose–Einstein statistics, and the structure is frozen at every temperature. Anharmonicity, the long free paths of sound waves, any electrons' heat and a film's interfaces are left out.", "known_error": "It usually reads low, and it failed its check on films. For about 55 bulk oxide glasses at room temperature, it gave a median 0.8 of the measured value, and 0.65 to 1.1 for eight in ten. About a quarter of those were measured as diffusivities, which we multiplied by our own heat capacities. For 19 oxide and nitride films the median was 0.8 too, but that range was 0.5 to 1.6, and it predicted the changes between one laboratory's films no better than assuming none. In–Zn and In–Ga–Zn oxides read 0.45 to 0.75, and no oxide of Hf or Zr could be checked. Other temperatures are nearly unchecked, and the cold values can be much lower still, as Si₃N₄'s was at 100 K.", "at_300_k_w_per_m_k": 0.76, "along_x_y_and_z_at_300_k_w_per_m_k": [0.772, 0.773, 0.735], "by_temperature_w_per_m_k": {"100 K": 0.413, "150 K": 0.55, "200 K": 0.646, "250 K": 0.713, "300 K": 0.76, "400 K": 0.817, "500 K": 0.847, "600 K": 0.866}}, "dielectric_response": {"method": "Perturbation theory in r²SCAN+rVV10 by our DFT code, on a shifted 2×2×2 mesh, with the ions' part from the harmonic modes at Γ. One soft mode can dominate that part in a cell.", "known_error": "These weren't themselves checked against measurements. In 356 oxide cells both constants were a median 2% above those of a method in VASP, whose static constant erred by about 25% against measured oxides. That one was 1.6 to 1.8 times too high for five of nine films with much La or Zr, and only 0.4 to 0.6 of the four highest measured constants, those of Nb₂O₅, SrTa₂O₆, LaLuO₃ and a bismuth borate.", "electronic_dielectric_constant": 4.45, "static_dielectric_constant": 15.7, "mean_born_charges_e": {"In": 3.33, "O": -2.12, "Sn": 4.03}}, "notes_on_the_results": {"remarks": ["1 of the 6 melts showed Bragg peaks at first, and ended amorphous only when cooled again, faster."]}, "run_times": ["r²SCAN+rVV10 relaxation, perturbation theory with a field and Allen–Feldman sums in our DFT code (103 atoms): 776 s on 16 vCPUs (AMD EPYC)."]}